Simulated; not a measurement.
{"formula": "Ru3IrGa4", "space_group": "Pmmm", "property": "electric field gradients and quadrupole couplings", "method": {"name": "r²SCAN", "program": "dft", "known_error": "These runs use the DFT code's usual PAW data, as the ground state did."}, "notes": ["The gradients are for atoms at rest. Vzz is the tensor's principal value of largest size. A coupling is the size of eQVzz/h, for the isotope's tabulated quadrupole moment Q (Stone, IAEA, INDC(NDS)-0833, 2021). A site's number counts its element's sites in the structure's order.", "Spin–orbit coupling is left out, which can move the gradients at and beside Ir. In our tests it moved some heavy elements' by next to nothing, and Bi's in Bi₂Se₃ by over half.", "The gradients are those of the magnetic state, whose order, uneven filling of the orbitals or slight distortion can give a site a gradient or an asymmetry that the structure's symmetry forbids. Where it makes a site's atoms differ, the largest is given. An NQR line leaves out the hyperfine field of that order, which would split it."], "caution": "Some of these results are doubtful; see the notes after them.", "values": {"sites": {"Ru1": {"Vzz_1e21_V_per_m2": null}, "Ru2": {"Vzz_1e21_V_per_m2": -1.55, "asymmetry": 0.13, "isotope": "101Ru", "quadrupole_coupling_size_MHz": 17.2, "highest_NQR_line_MHz": 5.15}, "Ir": {"Vzz_1e21_V_per_m2": 8.45, "asymmetry": 0.21, "Vzz_axis": "along a", "isotope": "191Ir", "quadrupole_coupling_size_MHz": 167, "highest_NQR_line_MHz": 84.0}, "Ga1": {"Vzz_1e21_V_per_m2": 0.34, "asymmetry": 0.89, "isotope": "69Ga", "quadrupole_coupling_size_MHz": 1.39, "highest_NQR_line_MHz": 0.782}, "Ga2": {"Vzz_1e21_V_per_m2": -1.23, "asymmetry": 0.93, "isotope": "69Ga", "quadrupole_coupling_size_MHz": 5.1, "highest_NQR_line_MHz": 2.89}, "Ga3": {"Vzz_1e21_V_per_m2": 0.51, "asymmetry": 0.94, "isotope": "69Ga", "quadrupole_coupling_size_MHz": 2.12, "highest_NQR_line_MHz": 1.21}}}, "structure": {"cell": {"a": 2.999, "b": 4.25, "c": 8.5}, "sites": [["Ru", "1a", 0, 0, 0], ["Ru", "2r", 0, 0.5, 0.2518], ["Ir", "1c", 0, 0, 0.5], ["Ga", "1f", 0.5, 0.5, 0], ["Ga", "1h", 0.5, 0.5, 0.5], ["Ga", "2s", 0.5, 0, 0.2463]], "relaxed_in": "r²SCAN", "starting_structure": "a calculated one from the Alexandria database"}, "ground_state": {"method": "r²SCAN", "program": "dft", "energy_above_hull_meV_per_atom": 12, "magnetic_order": "ferromagnetic", "kind_of_order_is_decided_in_this_method": false}, "notes_on_the_results": {"notes": ["In 10²¹ V/m², Vzz comes out as +0.64 (asymmetry 0.90) at Ru1. That isn't given as a value, since it changes much with the k-points.", "By Löwdin's projections in the DFT code, Ir's d orbitals hold 8.13 electrons, and dxy + dx²−y² − (dxz + dyz)/2 − dz² is +0.04, with z along the axis of Vzz. These counts move charge from anions to cations, so they compare only between sites with like neighbours, and to about 0.03 electron. A positive imbalance makes Vzz more positive, but uneven p orbitals, which aren't counted, often outweigh it.", "The gradient at Ir is less sure than the known error says.", "At Ru2, Ga1, Ga2 and Ga3, a coarser mesh of k-points may change the gradient by up to a quarter, or by 0.04 × 10²¹ V/m² where it is small.", "Where the asymmetry is near 1, Vzz's sign and axis say little.", "The remaining notes are on the crystal's structure and ground state.", "The magnetic order is undecided, since the lowest states are too close to rank with confidence. DFT often gives a metal weak moments that the real one lacks, so this one's may not be real."]}, "run_times": {"this_property": ["r²SCAN single point with electric field gradients (8 atoms, 3,528 k-points, spin-polarised): 2.9 min on 16 vCPUs (Intel Xeon).", "r²SCAN single point with electric field gradients on a coarser k-mesh as a check (8 atoms, 1,728 k-points, spin-polarised): 60 s on 16 vCPUs (Intel Xeon).", "r²SCAN single point (8 atoms, 768 k-points, spin-polarised): 48 s on 16 vCPUs (AMD EPYC).", "Together these used 75 vCPU-minutes."]}}